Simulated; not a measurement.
{"formula": "Sr2PuO4", "space_group": "Pbam", "property": "magnetic ordering temperature, exchange couplings and magnons", "method": {"name": "r²SCAN+U (U = 1 eV on Pu) fit to collinear orders' energies, with a classical Monte Carlo", "program": "The DFT code and UppASD 6.0.2", "known_error": "Our tests had too few crystals with such spins to give its error."}, "notes": ["The couplings are from the energies of collinear orders, with the relaxed crystal held. 13 runs were made, in cells of up to 28 atoms. The k-meshes have 24 to 48 points.", "The Curie–Weiss temperature is much rougher than an ordering temperature, and can have the wrong sign where couplings compete.", "With the same couplings, quantum spins S would have mean-field and Curie–Weiss temperatures (S + 1)/S times as large as these classical ones.", "With a U the couplings and magnons may still be too strong. Classical spins order too low, which can hide that in the temperature.", "The remaining notes are on the crystal's structure and ground state.", "r²SCAN+U can choose the wrong magnetic order, or give one to a crystal that really has none."], "caution": "Some of these results are doubtful; see the notes after them.", "values": {"neel_temperature_K": null}, "structure": {"cell": {"a": 6.112, "b": 10.326, "c": 3.59}, "sites": [["Sr", "4g", 0.0635, 0.3205, 0], ["Pu", "2b", 0, 0, 0.5], ["O", "4g", 0.2247, 0.0449, 0], ["O", "4h", 0.1422, 0.807, 0.5]], "relaxed_in": "r²SCAN+U (U = 1 eV on Pu)", "starting_structure": "a calculated one from the Open Quantum Materials Database"}, "ground_state": {"method": "r²SCAN+U", "program": "dft", "energy_above_hull_meV_per_atom": 0, "magnetic_order": "antiferromagnetic"}, "notes_on_the_results": {"notes": ["Because of the f moments of Pu, none of the figures below is given as a value.", "They are fitted to E = −Σ J e·e over pairs of unit vectors, so a positive J favours parallel spins. There are 5 couplings, out to 7.1 Å, which take in those of longer bonds. The model lacks a coupling between spins two steps apart along a row of neighbours, at 7.2 Å, which no order in a merely doubled cell can show. The fit misses the energies by 0.00 meV per spin, where those energies span 5.0 meV per spin. The spins are Pu 4.0 μB, by the orders' net moments. Spin–orbit coupling is left out, and the functional describes the f moments of Pu badly, so what follows may be far from the truth.", "The chief couplings in meV, each with the first atom's number of such neighbours and how their spins lie: Pu–Pu −2.21 (2 at 3.59 Å, opposed), +0.12 (4 at 6.00 Å, half opposed), −0.04 (2 at 6.11 Å, opposed), +0.07 (8 at 6.99 Å, half opposed), +0.01 (4 at 7.09 Å, parallel).", "All of one atom's couplings add up to: Pu +4.55 meV. In such a sum each counts as positive where it favours this order. In the model, parallel spins lie 4.0 meV per spin above this order, with the structure held.", "This order isn't quite stable in the model, but cooling it in UppASD finds nothing that is lower by a thousandth of its energy.", "In a classical Monte Carlo (UppASD) it orders at 2.7 K, against 18 K in mean field. In one direction its order has next to no stiffness, since its layers or chains are hardly coupled or since couplings cancel, and a lone layer or chain of such spins never quite orders. So the Monte Carlo's figure is only an estimate: the temperature at which the order spreads across the finite sample that was simulated, or across one of its layers. Whether and where the real crystal orders would depend on its anisotropy and on quantum fluctuations, which are left out. The Curie–Weiss temperature is −13 K for these classical spins.", "Magnons, by UppASD's linear spin-wave theory without anisotropy: their band is 2.4 meV wide, and the lowest branch's long waves travel at up to 1.1 km/s. Another branch, with little or no gap, reaches 1.3 km/s, by the same theory in our own scripts. The second is taken as the magnons' speed.", "The remaining notes are on the crystal's structure and ground state.", "The ground state's moments on plutonium are the spins alone, without the orbital moments that spin–orbit coupling brings. The real moments on plutonium, and their order, may be quite different, or they may vanish."]}, "run_times": {"this_property": ["r²SCAN+U single point, 11 runs (spin-polarised): from 38 s (14 atoms, 48 k-points) to 1.9 min (28 atoms, 24 k-points) on 4 vCPUs (Intel Xeon), summing to 16 min.", "r²SCAN+U single point, 2 runs (28 atoms, 24 k-points, spin-polarised): 37 to 50 s each on 16 vCPUs (Intel Xeon).", "UppASD, classical Heisenberg Monte Carlo temperature scan with the model's ground state and spin waves (4 spins and 40 couplings per cell, supercells of some thousands of spins): 63 s on 16 vCPUs (Intel Xeon).", "Together these used 1.7 vCPU-hours."]}}